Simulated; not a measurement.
{"material": "amorphous Al₀.₆Y₀.₄O₁.₅ on GaN", "family": "amorphous insulators on GaN and silicon carbide", "design": {"channel": "GaN", "host": "Al", "guest": "Y", "share": 0.4, "nitrogen": 0}, "what": "one cell of amorphous Al₀.₆Y₀.₄O₁.₅", "formula": "Al26Y18O66", "method": "Quenched from the melt with the learned potential PET-MAD, which also gave the vibrations, and relaxed with its cell in r²SCAN (our DFT code). The gap with vibrations is from one snapshot, so its difference from the gap at rest is noisy. A gap is at Γ. It passes over one filled level for every 20 anions, and up to as many empty ones that are spread over fewer than ten atoms. The optical permittivity is from r²SCAN in VASP.", "check_against_measurements": {"summary": "Barriers for holes were compared with 18 photoemission values from three groups, mostly of simple oxides on GaN. A change of insulator within one group's values was 0.63 eV off, against 1.03 eV for predicting no change, but among the metal oxides alone it was hardly better than predicting no change. Barriers for electrons failed the same check (1.6 eV off, no better than no change), and oxynitrides, the interface's own dipole and the other properties are unchecked.", "properties": {"barrier for holes": {"bar": "missed, with an error in a change of 0.63 eV, where 0.5 was allowed and predicting no change gives 1.03", "least_change_taken_as_resolved": "0.65 eV"}}, "failed": {"barrier for electrons": "an error in a change of 1.63 eV, against a bar of 0.50 and 1.60 for predicting no change"}}, "known_limit": "Against 12 measured cases on GaN and SiC, ten of this method's conduction edges were within about 0.8 eV, as often high as low. MgO's was about 3 eV too low, and that of an oxide of Al and Ti 1.5 eV too high. So a change in the barrier for electrons between insulators was no better than predicting none.", "caveats": ["By our own rule, a cell is partly crystallised if its cations' strongest Bragg peak is over half a perfect crystal's. Glassy ones have 0.15 to 0.4 of it, and some lie between.", "The hybrid's gaps of these glasses can miss those of real films by about 2 eV either way. Silica's is 9.9 eV against a measured 8.9 (Afanas'ev and Stesmans, 2000), and MgO's barriers on GaN are 2.3 eV for holes and 0.1 for electrons, against a measured 1.2 and 2.8 (Supardan and colleagues, 2019)."], "quench_ps": 13.8, "partly_crystallised": false, "density_g_cm3": 3.849, "optical_permittivity_zz": 3.148, "gap_ev": {"r2scan": 4.544, "hse06": 5.571, "dielectric_dependent_pbe0": 6.959, "dielectric_dependent_pbe0_with_vibrations": 6.753}, "cations": {"Al": {"anions_around": 4.192, "median_bond_angstrom": 1.774}, "Y": {"anions_around": 6.667, "median_bond_angstrom": 2.31}}, "largest_force_left_ev_angstrom": 0.052, "structure_from_learned_potential": {"lattice_angstrom": [[11.322, 0.0, 0.0], [0.0, 11.322, 0.0], [0.0, 0.0, 11.322]], "sites_fractional": [["O", 0.9784, 0.0614, 0.0006], ["Y", 0.8639, 0.869, 0.2368], ["O", 0.294, 0.2288, 0.3282], ["O", 0.9004, 0.1911, 0.4131], ["O", 0.8849, 0.0606, 0.2286], ["Y", 0.1687, 0.1386, 0.9549], ["Y", 0.3563, 0.9032, 0.9483], ["Y", 0.9999, 0.6441, 0.7754], ["Al", 0.6238, 0.005, 0.4219], ["O", 0.5425, 0.9224, 0.0383], ["Al", 0.6235, 0.5303, 0.8973], ["O", 0.3384, 0.7243, 0.0085], ["O", 0.7465, 0.0136, 0.9055], ["O", 0.2917, 0.0649, 0.8214], ["O", 0.692, 0.9012, 0.3303], ["O", 0.9552, 0.4271, 0.3472], ["Al", 0.2532, 0.3337, 0.7859], ["O", 0.9872, 0.6449, 0.4269], ["Y", 0.8142, 0.3803, 0.7161], ["O", 0.2316, 0.9912, 0.3617], ["Al", 0.2437, 0.4903, 0.586], ["Al", 0.2675, 0.6774, 0.3193], ["Al", 0.2302, 0.918, 0.2227], ["O", 0.9099, 0.831, 0.0473], ["O", 0.3364, 0.807, 0.2595], ["O", 0.5738, 0.1785, 0.9793], ["O", 0.1574, 0.5898, 0.2458], ["Al", 0.6726, 0.2644, 0.8999], ["O", 0.4012, 0.2814, 0.825], ["O", 0.4715, 0.5478, 0.9274], ["Y", 0.5054, 0.8984, 0.6529], ["Al", 0.8778, 0.0925, 0.8809], ["O", 0.6309, 0.7776, 0.7431], ["O", 0.7417, 0.3438, 0.3193], ["O", 0.3384, 0.493, 0.1228], ["Y", 0.5424, 0.8481, 0.2188], ["O", 0.2042, 0.7649, 0.4347], ["Al", 0.6756, 0.6551, 0.6617], ["O", 0.645, 0.3967, 0.9684], ["O", 0.2462, 0.4411, 0.8951], ["Al", 0.3383, 0.8837, 0.4387], ["O", 0.4399, 0.7808, 0.5077], ["O", 0.3874, 0.5927, 0.3707], ["O", 0.1199, 0.6461, 0.9199], ["Y", 0.3143, 0.1394, 0.4989], ["Al", 0.925, 0.3697, 0.9705], ["Al", 0.2603, 0.157, 0.1967], ["Al", 0.5979, 0.0324, 0.9471], ["O", 0.1224, 0.1059, 0.5633], ["O", 0.6643, 0.5248, 0.7474], ["O", 0.6542, 0.1433, 0.3468], ["Y", 0.7914, 0.5848, 0.4352], ["O", 0.3183, 0.9595, 0.5782], ["Al", 0.7997, 0.1848, 0.2917], ["Al", 0.9027, 0.3332, 0.4694], ["O", 0.1611, 0.5742, 0.6842], ["O", 0.0483, 0.8096, 0.6338], ["O", 0.9655, 0.3027, 0.6113], ["Y", 0.754, 0.8107, 0.9397], ["O", 0.2837, 0.3451, 0.6324], ["O", 0.7714, 0.5596, 0.2377], ["O", 0.1315, 0.2372, 0.7885], ["O", 0.5357, 0.6497, 0.1628], ["Al", 0.4229, 0.6118, 0.0659], ["Al", 0.0419, 0.1835, 0.6717], ["O", 0.3924, 0.545, 0.6164], ["O", 0.5006, 0.3422, 0.4468], ["O", 0.6715, 0.9675, 0.5665], ["O", 0.7087, 0.6252, 0.9798], ["O", 0.2908, 0.2403, 0.0703], ["Y", 0.0417, 0.0597, 0.3793], ["O", 0.4695, 0.98, 0.3936], ["Al", 0.0723, 0.5309, 0.3646], ["Y", 0.1859, 0.9282, 0.7132], ["O", 0.5076, 0.3306, 0.209], ["O", 0.6122, 0.6118, 0.5228], ["Y", 0.2972, 0.6278, 0.8252], ["O", 0.7968, 0.4278, 0.5341], ["O", 0.8843, 0.8012, 0.8056], ["O", 0.1512, 0.9268, 0.9268], ["Y", 0.4994, 0.3543, 0.6392], ["Y", 0.3594, 0.4104, 0.307], ["O", 0.947, 0.0741, 0.7421], ["O", 0.0424, 0.2796, 0.0178], ["Al", 0.6885, 0.6359, 0.1335], ["O", 0.104, 0.1432, 0.2049], ["Al", 0.8504, 0.4191, 0.2166], ["O", 0.2962, 0.0167, 0.123], ["O", 0.1891, 0.4705, 0.4442], ["O", 0.8324, 0.2478, 0.9005], ["O", 0.0857, 0.8894, 0.181], ["O", 0.9267, 0.4663, 0.8455], ["Al", 0.5942, 0.2926, 0.3312], ["Al", 0.055, 0.7747, 0.4819], ["Y", 0.1395, 0.5099, 0.0501], ["Al", 0.0396, 0.9049, 0.0301], ["O", 0.4546, 0.1591, 0.6292], ["Al", 0.4598, 0.6305, 0.5028], ["O", 0.3333, 0.8146, 0.7738], ["Y", 0.4428, 0.3453, 0.0207], ["O", 0.6515, 0.2785, 0.7469], ["O", 0.8171, 0.6879, 0.6031], ["O", 0.7156, 0.7864, 0.144], ["Y", 0.846, 0.8811, 0.6384], ["Al", 0.9728, 0.1677, 0.1246], ["O", 0.8552, 0.2653, 0.16], ["O", 0.9589, 0.8884, 0.4267], ["Al", 0.4234, 0.1334, 0.7779], ["O", 0.9383, 0.4699, 0.0918], ["O", 0.509, 0.0096, 0.8219]]}, "structure_after_r2scan": {"lattice_angstrom": [[11.05, -0.039, -0.063], [-0.039, 11.753, 0.205], [-0.063, 0.205, 11.158]], "sites_fractional": [["O", 0.97, 0.0538, 0.0047], ["Y", 0.8554, 0.8757, 0.2484], ["O", 0.3019, 0.2292, 0.3275], ["O", 0.9104, 0.1907, 0.4166], ["O", 0.8805, 0.0633, 0.2357], ["Y", 0.1686, 0.1277, 0.9609], ["Y", 0.3493, 0.8885, 0.954], ["Y", 0.9883, 0.6442, 0.7599], ["Al", 0.6149, 0.0148, 0.4166], ["O", 0.5593, 0.906, 0.041], ["Al", 0.6437, 0.5326, 0.9057], ["O", 0.3298, 0.7048, 0.0015], ["O", 0.7457, 0.0104, 0.8947], ["O", 0.2838, 0.0551, 0.8259], ["O", 0.6746, 0.9329, 0.3056], ["O", 0.9716, 0.4212, 0.3389], ["Al", 0.2457, 0.3376, 0.7952], ["O", 0.9894, 0.6468, 0.4166], ["Y", 0.8178, 0.3873, 0.7104], ["O", 0.2281, 0.9858, 0.3614], ["Al", 0.239, 0.4976, 0.5842], ["Al", 0.2691, 0.6856, 0.3087], ["Al", 0.2218, 0.9238, 0.2193], ["O", 0.8779, 0.8376, 0.0572], ["O", 0.3321, 0.813, 0.2399], ["O", 0.5821, 0.1739, 0.9804], ["O", 0.1565, 0.6023, 0.2372], ["Al", 0.6766, 0.2669, 0.8999], ["O", 0.3922, 0.2732, 0.8337], ["O", 0.4849, 0.5442, 0.9232], ["Y", 0.5006, 0.9037, 0.6539], ["Al", 0.8775, 0.092, 0.8759], ["O", 0.6266, 0.7772, 0.7379], ["O", 0.7591, 0.3321, 0.3451], ["O", 0.3428, 0.4877, 0.1217], ["Y", 0.5421, 0.8261, 0.2286], ["O", 0.2069, 0.7665, 0.4274], ["Al", 0.6808, 0.6622, 0.6575], ["O", 0.661, 0.3956, 0.9683], ["O", 0.2443, 0.4506, 0.8914], ["Al", 0.3286, 0.8833, 0.4472], ["O", 0.4443, 0.7857, 0.4999], ["O", 0.3934, 0.6034, 0.3608], ["O", 0.1139, 0.6555, 0.9009], ["Y", 0.3206, 0.1251, 0.4936], ["Al", 0.9398, 0.3605, 0.963], ["Al", 0.2634, 0.1592, 0.1976], ["Al", 0.6004, 0.0303, 0.9532], ["O", 0.1259, 0.1066, 0.5647], ["O", 0.6963, 0.5444, 0.7576], ["O", 0.6476, 0.152, 0.3529], ["Y", 0.7871, 0.5999, 0.4185], ["O", 0.3074, 0.9501, 0.586], ["Al", 0.8003, 0.1826, 0.2994], ["Al", 0.893, 0.3355, 0.4598], ["O", 0.1501, 0.5822, 0.6695], ["O", 0.0513, 0.8064, 0.6298], ["O", 0.9547, 0.2939, 0.6092], ["Y", 0.7401, 0.8124, 0.9182], ["O", 0.278, 0.362, 0.6425], ["O", 0.7676, 0.5193, 0.2291], ["O", 0.1299, 0.2356, 0.7912], ["O", 0.5399, 0.6518, 0.1504], ["Al", 0.4274, 0.6023, 0.0569], ["Al", 0.043, 0.1834, 0.6695], ["O", 0.388, 0.5567, 0.6165], ["O", 0.5049, 0.3519, 0.4511], ["O", 0.6732, 0.9671, 0.5584], ["O", 0.7187, 0.6348, 0.9923], ["O", 0.2946, 0.2386, 0.0677], ["Y", 0.0398, 0.0603, 0.384], ["O", 0.4569, 0.9931, 0.4168], ["Al", 0.074, 0.5346, 0.3574], ["Y", 0.1698, 0.9297, 0.7224], ["O", 0.5178, 0.3402, 0.2129], ["O", 0.6121, 0.6149, 0.523], ["Y", 0.2955, 0.6318, 0.8092], ["O", 0.8176, 0.4511, 0.53], ["O", 0.8836, 0.8044, 0.8006], ["O", 0.1413, 0.9162, 0.9348], ["Y", 0.4855, 0.3523, 0.6436], ["Y", 0.3628, 0.4142, 0.3109], ["O", 0.9583, 0.0669, 0.7433], ["O", 0.0396, 0.2579, 0.0165], ["Al", 0.697, 0.6254, 0.1486], ["O", 0.1047, 0.1367, 0.2079], ["Al", 0.8666, 0.4064, 0.2115], ["O", 0.2919, 0.022, 0.1198], ["O", 0.1977, 0.4776, 0.4366], ["O", 0.8366, 0.2422, 0.8907], ["O", 0.0732, 0.8888, 0.1827], ["O", 0.9404, 0.4587, 0.8396], ["Al", 0.6016, 0.2996, 0.3406], ["Al", 0.0547, 0.7709, 0.478], ["Y", 0.1442, 0.5332, 0.0429], ["Al", 0.0184, 0.9027, 0.0319], ["O", 0.4457, 0.1627, 0.6359], ["Al", 0.4582, 0.6384, 0.5], ["O", 0.332, 0.8166, 0.7783], ["Y", 0.4469, 0.345, 0.0245], ["O", 0.6451, 0.2962, 0.7468], ["O", 0.8188, 0.7034, 0.5899], ["O", 0.728, 0.7301, 0.255], ["Y", 0.8484, 0.8848, 0.6257], ["Al", 0.9672, 0.1607, 0.1261], ["O", 0.8517, 0.2613, 0.1626], ["O", 0.9552, 0.8874, 0.4299], ["Al", 0.4142, 0.1309, 0.7863], ["O", 0.9577, 0.4554, 0.0846], ["O", 0.5038, 0.009, 0.8289]]}, "run_times": ["r²SCAN and HSE06 on the channel's crystal in our DFT code (4 atoms): 11 s on 16 vCPUs (Intel Xeon).", "melt, quench and vibrations of the glass with PET-MAD, 6 runs (110 atoms): 780 to 2,327 s each on 4 vCPUs (AMD EPYC, Intel Xeon).", "r²SCAN relaxation of the glass in our DFT code, 6 runs (110 atoms): 88 to 298 s each on 16 vCPUs (AMD EPYC, Intel Xeon).", "levels of the glass in our DFT code, once with HSE06 and twice with dielectric-dependent PBE0, 6 runs (110 atoms): 151 to 569 s each on 16 vCPUs (AMD EPYC).", "melt and quench of the insulator on the channel with PET-MAD, 10 runs (297 atoms): 624 to 1,749 s each on 16 vCPUs (AMD EPYC, Intel Xeon).", "r²SCAN relaxation of the stack in our DFT code, 10 runs (387 atoms): 371 to 1,001 s each on 16 vCPUs (AMD EPYC, Intel Xeon)."]}